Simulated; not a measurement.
{"formula": "Ca(BH4)2", "space_group": "P4_2/m", "property": "Bader charges", "method": {"name": "r²SCAN, with Bader's analysis of the density", "program": "our DFT code", "known_error": "In our tests on over 100 crystals, our DFT code's and VASP's mean charges of an element differed by 0.01 e in the median, and by about 0.3 e at most, in perchlorates, where our DFT code's match a calculation with all the electrons."}, "notes": ["A Bader charge is not an oxidation state: in a salt it's usually smaller, and in an alloy it also counts how the atoms share the space.", "Our own script averages the atoms' charges, and gives any maximum of the density on a bond between two like atoms of a non-metal or metalloid to those atoms.", "The remaining notes are on the crystal's structure and ground state.", "The gap in r²SCAN is typically 20 to 30% too narrow, by our tests."], "caution": "The crystal's structure or ground state is in some doubt; see the notes after the results.", "values": {"mean_charges_e": {"Ca": 1.62, "B": 1.78, "H": -0.65}, "mean_basin_volumes_Å3": {"Ca": 13.2, "B": 3.6, "H": 9.6}}, "structure": {"cell": {"a": 6.685, "c": 4.373}, "sites": [["Ca", "2c", 0, 0.5, 0], ["B", "4j", 0.2792, 0.1845, 0], ["H", "4j", 0.0982, 0.1734, 0], ["H", "4j", 0.3336, 0.0111, 0], ["H", "8k", 0.2733, 0.6599, 0.2742]], "relaxed_in": "r²SCAN", "starting_structure": "a calculated one from the Materials Project"}, "ground_state": {"method": "r²SCAN", "program": "our DFT code", "energy_above_hull_meV_per_atom": 9, "magnetic_order": "none"}, "notes_on_the_results": {"notes": ["The remaining notes are on the crystal's structure and ground state.", "The crystal's relaxation began in space group P4_2 with 22 atoms in the primitive cell, and ended within 0.03 Å of the higher symmetry of space group P4_2/m.", "The crystal lies 9 meV per atom above another structure of this formula, one from the Materials Project in space group Fddd."]}, "run_times": {"this_property": ["Our DFT code, r²SCAN single point with Bader charges (22 atoms, 192 k-points): 24 s on 4 vCPUs (AMD EPYC)."]}}